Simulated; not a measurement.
{"formula": "Mg2ZnAl2", "space_group": "P4/mbm", "property": "Bader charges", "method": {"name": "r²SCAN, with Bader's analysis of the density", "program": "our DFT code", "known_error": "In our tests on over 100 crystals, our DFT code's and VASP's mean charges of an element differed by 0.01 e in the median, and by about 0.3 e at most, in perchlorates, where our DFT code's match a calculation with all the electrons."}, "notes": ["A Bader charge is not an oxidation state: in a salt it's usually smaller, and in an alloy it also counts how the atoms share the space.", "Our own script averages the atoms' charges, and gives any maximum of the density on a bond between two like atoms of a non-metal or metalloid to those atoms.", "Electrons between the atoms, as in an electride, count as an atom's unless the density has a maximum there."], "values": {"mean_charges_e": {"Mg": 1.49, "Zn": -1.55, "Al": -0.72}, "mean_basin_volumes_Å3": {"Mg": 7.5, "Zn": 28.4, "Al": 26.1}}, "structure": {"cell": {"a": 6.58, "c": 4.425}, "sites": [["Mg", "4g", 0.165, 0.665, 0], ["Zn", "2b", 0, 0, 0.5], ["Al", "4h", 0.3604, 0.8604, 0.5]], "relaxed_in": "r²SCAN", "starting_structure": "a calculated one from the Alexandria database"}, "ground_state": {"method": "r²SCAN", "program": "our DFT code", "energy_above_hull_meV_per_atom": 99, "magnetic_order": "none"}, "run_times": {"this_property": ["Our DFT code, r²SCAN single point with Bader charges (10 atoms, 448 k-points): 46 s on 4 vCPUs (Intel Xeon)."]}}